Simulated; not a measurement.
{"formula": "CaZr3Rh4", "space_group": "R-3m", "property": "electric field gradients and quadrupole couplings", "method": {"name": "r²SCAN", "program": "dft", "known_error": "In our tests on 74 crystals, 83 quadrupole couplings of various elements lay typically 10% from the measured ones, and within 25% four times in five, though small ones can be far off."}, "notes": ["The gradients are for atoms at rest. Vzz is the tensor's principal value of largest size. A coupling is the size of eQVzz/h, for the isotope's tabulated quadrupole moment Q (Stone, IAEA, INDC(NDS)-0833, 2021). A site's number counts its element's sites in the structure's order."], "values": {"sites": {"Ca": {"Vzz_1e21_V_per_m2": 0.53, "asymmetry": 0.0, "Vzz_axis": "along c (towards a neighbouring Rh)", "isotope": "43Ca", "quadrupole_coupling_size_MHz": 0.525, "highest_NQR_line_MHz": 0.113}, "Zr1": {"Vzz_1e21_V_per_m2": -2.29, "asymmetry": 0.0, "isotope": "91Zr", "quadrupole_coupling_size_MHz": 9.76, "highest_NQR_line_MHz": 2.93}, "Zr2": {"Vzz_1e21_V_per_m2": 1.11, "asymmetry": 0.0, "isotope": "91Zr", "quadrupole_coupling_size_MHz": 4.71, "highest_NQR_line_MHz": 1.41}, "Rh1": {"Vzz_1e21_V_per_m2": 0.54, "asymmetry": 0.0}, "Rh2": {"Vzz_1e21_V_per_m2": -0.71, "asymmetry": 0.0}}}, "structure": {"cell": {"a": 4.649, "c": 23.433}, "sites": [["Ca", "3a", 0, 0, 0], ["Zr", "3b", 0, 0, 0.5], ["Zr", "6c", 0, 0, 0.2507], ["Rh", "6c", 0, 0, 0.1322], ["Rh", "6c", 0, 0, 0.3867]], "relaxed_in": "r²SCAN", "starting_structure": "a calculated one from the Alexandria database"}, "ground_state": {"method": "r²SCAN", "program": "dft", "energy_above_hull_meV_per_atom": 61, "magnetic_order": "none"}, "notes_on_the_results": {"notes": ["At Zr1, Zr2, Rh1 and Rh2, a coarser mesh of k-points may change the gradient by up to a quarter, or by 0.04 × 10²¹ V/m² where it is small."]}, "run_times": {"this_property": ["r²SCAN single point with electric field gradients, 2 runs (8 atoms): 7 s (1,372 k-points) and 10 s (2,916 k-points) on 16 vCPUs (AMD EPYC)."]}}